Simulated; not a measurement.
{"formula": "SrPdSnSb", "space_group": "Cmcm", "property": "Bader charges", "method": {"name": "r²SCAN+rVV10, with Bader's analysis of the density", "program": "our DFT code", "known_error": "In our tests on over 100 crystals, our DFT code's and VASP's mean charges of an element differed by 0.01 e in the median, and by about 0.3 e at most, in perchlorates, where our DFT code's match a calculation with all the electrons."}, "notes": ["A Bader charge is not an oxidation state: in a salt it's usually smaller, and in an alloy it also counts how the atoms share the space.", "Our own script averages the atoms' charges, and gives any maximum of the density on a bond between two like atoms of a non-metal or metalloid to those atoms.", "Electrons between the atoms, as in an electride, count as an atom's unless the density has a maximum there.", "The values leave out spin–orbit coupling."], "values": {"mean_charges_e": {"Sr": 1.41, "Pd": -0.94, "Sn": 0.17, "Sb": -0.65}, "mean_basin_volumes_Å3": {"Sr": 20.2, "Pd": 24.2, "Sn": 24.4, "Sb": 35.5}}, "structure": {"cell": {"a": 4.568, "b": 19.273, "c": 4.737}, "sites": [["Sr", "4c", 0, 0.1056, 0.25], ["Pd", "4c", 0, 0.3221, 0.25], ["Sn", "4c", 0, 0.7475, 0.25], ["Sb", "4c", 0, 0.4573, 0.25]], "relaxed_in": "r²SCAN+rVV10", "starting_structure": "a calculated one, made by putting other elements into a structure from the Materials Project or the Crystallography Open Database and relaxing it with the learned potential PET-OMat"}, "ground_state": {"method": "r²SCAN+rVV10", "program": "our DFT code", "energy_above_hull_meV_per_atom": 58, "magnetic_order": "none"}, "run_times": {"this_property": ["Our DFT code, r²SCAN+rVV10 single point with Bader charges (8 atoms, 540 k-points): 14 s on 16 vCPUs (AMD EPYC)."]}}